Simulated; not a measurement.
{"formula": "Au3Ga2Bi2", "space_group": "C2/m", "property": "electric field gradients and quadrupole couplings", "method": {"name": "r²SCAN", "program": "dft", "known_error": "These runs use's own PAW data, which differ from the ground state's."}, "notes": ["Spin–orbit coupling is left out, which can move the gradients at and beside Au and Bi. In our tests it moved some heavy elements' by next to nothing, and Bi's in Bi₂Se₃ by over half."], "caution": "Some of these results are doubtful; see the notes after them.", "values": {"sites": {"Au1": {"Vzz_1e21_V_per_m2": 23.0, "asymmetry": 0.35, "isotope": "197Au", "quadrupole_coupling_size_MHz": 304, "highest_NQR_line_MHz": 155}, "Au2": {"Vzz_1e21_V_per_m2": 15.8, "asymmetry": 0.01, "isotope": "197Au", "quadrupole_coupling_size_MHz": 208, "highest_NQR_line_MHz": 104}, "Ga": {"Vzz_1e21_V_per_m2": -7.99, "asymmetry": 0.35, "isotope": "69Ga", "quadrupole_coupling_size_MHz": 33.0, "highest_NQR_line_MHz": 16.8}, "Bi": {"Vzz_1e21_V_per_m2": 22.1, "asymmetry": 0.63, "Vzz_axis": "at 77° to its shortest bond (to Au)", "isotope": "209Bi", "quadrupole_coupling_size_MHz": 225, "highest_NQR_line_MHz": 36.4}}}, "structure": {"cell": {"a": 10.587, "b": 4.311, "c": 7.409, "beta": 90.14}, "sites": [["Au", "2a", 0, 0, 0], ["Au", "4i", 0.2124, 0, 0.7688], ["Ga", "4i", 0.3628, 0, 0.0571], ["Bi", "4i", 0.1452, 0, 0.3785]], "relaxed_in": "r²SCAN", "starting_structure": "a calculated one from the Alexandria database"}, "ground_state": {"method": "r²SCAN", "program": "dft", "energy_above_hull_meV_per_atom": 59, "magnetic_order": "none"}, "notes_on_the_results": {"notes": ["The gradients are for atoms at rest. Vzz is the tensor's principal value of largest size. A coupling is the size of eQVzz/h, for the isotope's tabulated quadrupole moment Q (Stone, IAEA, INDC(NDS)-0833, 2021, and for Bi arXiv:2503.19488). A site's number counts its element's sites in the structure's order.", "By Löwdin's projections in the DFT code, Bi's p orbital along the axis of Vzz holds 1.02 electrons, and the two across it 1.07 each on average. These counts move charge from anions to cations, so they compare only between sites with like neighbours, and to about 0.03 electron. In our tests an imbalance of under 0.2 electron followed the gradient poorly.", "The gradient at Au1 and Au2 is less sure than the known error says. Those of linear gold(I) were 11 to 38% too small, and those of square-planar gold(III) up to 1.9 mm/s off, most of all where the measured one is near zero.", "At Au1, Au2 and Ga, a coarser mesh of k-points may change the gradient by up to a quarter, or by 0.04 × 10²¹ V/m² where it is small."]}, "run_times": {"this_property": ["r²SCAN single point with electric field gradients (7 atoms, 2,304 k-points): 79 s on 16 vCPUs (Intel Xeon).", "r²SCAN single point with electric field gradients on a coarser k-mesh as a check (7 atoms, 1,080 k-points): 86 s on 4 vCPUs (Intel Xeon).", "r²SCAN single point (7 atoms, 540 k-points): 15 s on 16 vCPUs (AMD EPYC).", "Together these used 31 vCPU-minutes."]}}